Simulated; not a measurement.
{"formula": "CuCrTaS4", "space_group": "Imma", "property": "magnetic moments under pressure", "method": {"name": "r²SCAN, from cells of slightly less and more volume with the shape and atoms relaxed, at 0 K", "program": "dft", "known_error": "In our tests of r²SCAN on three strongly magnetic metals, the net moment's fall with pressure was within 12% of the measured one in two of them, but three times too small in YFe₂, and in 29 crystals whose d ln m/d ln V was 1 or more, another meta-GGA found no magnetic order in half, and typically differed by a factor of two in the rest."}, "notes": ["The values leave out spin–orbit coupling.", "The remaining notes are on the crystal's structure and ground state.", "A non-collinear magnetic order, of which none was calculated, may be lower.", "Without a U, r²SCAN can turn an insulating sulfide or selenide with moments into a metal, as r²SCAN did GaV₄S₈ in our tests, though most such metals had no gap in HSE06 either.", "r²SCAN can give a metal moments that are too large, or that the real one lacks, and can choose the wrong order."], "caution": "The crystal's structure or ground state is in some doubt; see the notes after the results.", "structure": {"cell": {"a": 6.883, "b": 7.23, "c": 9.969}, "sites": [["Cu", "4e", 0, 0.25, 0.628], ["Cr", "4a", 0, 0, 0], ["Ta", "4c", 0.25, 0.25, 0.25], ["S", "8h", 0, 0.0046, 0.2436], ["S", "8i", 0.235, 0.25, 0.0038]], "relaxed_in": "r²SCAN", "starting_structure": "a calculated one from the Alexandria database"}, "values": {"log_moment_slope_with_log_volume": 0.57, "hydrostatic_bulk_modulus_GPa": 102}, "ground_state": {"method": "r²SCAN", "program": "dft", "energy_above_hull_meV_per_atom": 46, "magnetic_order": "antiferromagnetic", "kind_of_order_is_decided_in_this_method": false}, "notes_on_the_results": {"notes": ["With 2% less and more volume (steps of 0.02 in ln V), and the shape and atoms relaxed, in the same magnetic order, the pressure changes by +2.15 and −1.94 GPa, which is a bulk modulus of 102 GPa. Each 1% of volume changes a by 0.34%, b by 0.30% and c by 0.36%.", "The integral of the spin density's size, which is 0.50 μB per atom, changes by −1.14% when squeezed and by +1.13% when stretched, so d ln m/d ln V is 0.57.", "The remaining notes are on the crystal's structure and ground state.", "The magnetic order is undecided, since the lowest states are too close to rank with confidence.", "In its magnetic order, a distortion strains the crystal by up to 0.2%, which is averaged out in the structure that is given."]}, "run_times": {"this_property": ["r²SCAN relaxation in a fixed cell, 7 runs (28 atoms, 192 k-points, spin-polarised): from 82 s (3 steps) to 2.6 min (4 steps) on 16 vCPUs (AMD EPYC), summing to 14 min."]}}